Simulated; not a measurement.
{"formula": "CaNi", "space_group": "R-3m", "property": "one free layer's structure and bands, and the energy to peel it off the crystal", "method": {"name": "r²SCAN+rVV10", "program": "dft", "known_error": "Layers with moments or a Hubbard U are all but untested against measurement, and in our tests of r²SCAN+rVV10 on others its exfoliation energies lay within the wide scatter of measurements for three crystals and 35% under the one measurement for a fourth, and of gapless layers only graphene has been compared, whose work function it put 0.3 eV too low."}, "notes": ["Those differ slightly, which adds to the error of any difference between the runs, and can by itself fail a check.", "Energies are for each Å² that the layer has in the crystal.", "The layer's values leave out spin–orbit coupling.", "The free layer keeps the order of spins that it has within the crystal, and no other was tried.", "r²SCAN can give a metal moments that the real one lacks, so the layer's may be false, and so may the bands that it has with them.", "The layer was relaxed with about 14 Å of vacuum between its images, keeping its symmetry, and wasn't tested for distortions or unstable vibrations. Its cell is converged to about 0.3% by its stress, with any steps made between relaxations in fixed cells.", "The space group and the ground state are the bulk crystal's, as are the sizes of the errors in the later notes, though their warnings about the method hold for the layer too."], "caution": "Some of these results are doubtful; see the notes after them.", "structure": {"free_layer": {"layer_group_in_its_standard_setting": "p6/mmm", "cell": {"a": 3.987, "b": 3.987, "gamma": 120.0}, "columns": ["element", "x", "y", "height_Å", "moment_within_its_sphere_μB"], "atoms": [["Ca", 0.0, 0.0, -1.794, -0.01], ["Ca", 0.0, 0.0, 1.794, -0.01], ["Ni", 0.3333, 0.6667, 0.0, 0.34], ["Ni", 0.6667, 0.3333, 0.0, 0.34]], "relaxed_in": "r²SCAN+rVV10"}, "bulk_crystal": {"cell": {"a": 3.919, "c": 21.954}, "sites": [["Ca", "6c", 0, 0, 0.086], ["Ni", "6c", 0, 0, 0.3331]], "relaxed_in": "r²SCAN+rVV10", "starting_structure": "a calculated one from the Alexandria database"}}, "values": {"exfoliation_energy_meV_per_Å2": 55.8, "exfoliation_energy_meV_per_atom": 185, "layer_band_gap_eV": 0.0, "layer_states_at_fermi_level_per_eV_per_atom": 0.66, "layer_work_function_eV": 3.02, "layer_magnetic_order": "ferromagnetic", "layer_net_moment_μB_per_formula_unit": 0.36, "layer_thickness_between_outermost_nuclei_Å": 3.59, "layer_strain_when_freed_percent": 1.7, "layer_spacing_in_the_crystal_Å": 7.32, "shortest_contact_between_layers_Å": 4.2}, "ground_state": {"method": "r²SCAN+rVV10", "program": "dft", "energy_above_hull_meV_per_atom": 7, "magnetic_order": "ferromagnetic", "kind_of_order_is_decided_in_this_method": false}, "notes_on_the_results": {"notes": ["The shortest contact between the crystal's layers is Ca–Ca, which may be partly a chemical bond, unlike those in the van der Waals crystals of our tests.", "The remaining notes are on the crystal's structure and ground state.", "Only estimates put some other structures of this formula higher, so one may still be lower. They rest partly on a stored DFT result in the DFT code's r²SCAN, shifted by a fit to the scale of the DFT code's r²SCAN+rVV10, and partly on a structure that a learned potential relaxed, and DFT didn't.", "The magnetic order is undecided, since the lowest states are too close to rank with confidence. DFT often gives a metal weak moments that the real one lacks, so this one's may not be real."]}, "run_times": {"this_property": ["r²SCAN+rVV10 single point, 2 runs (4 atoms, 1,764 k-points, spin-polarised): 22 to 35 s each on 16 vCPUs (AMD EPYC).", "r²SCAN+rVV10 single point, 2 runs (4 atoms, 196 k-points, spin-polarised, cell with vacuum): 40 to 52 s each on 4 vCPUs (AMD EPYC).", "r²SCAN+rVV10 relaxation in a fixed cell, 3 runs (4 atoms, 196 k-points, spin-polarised, cell with vacuum): from 39 s to 53 s (both of those: 4 steps) on 16 vCPUs (AMD EPYC), summing to 2.2 min.", "r²SCAN+rVV10 single point with band energies (4 atoms, 196 k-points, bands at 114 k-points, spin-polarised, cell with vacuum): 28 s on 16 vCPUs (AMD EPYC).", "Together these used 65 vCPU-minutes."]}}